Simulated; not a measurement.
{"subject": "InSb with Cd on 3.12% of the In sites (4.5×10²⁰ cm⁻³)", "series": ["Dopants on 3.12% of the In sites of InSb (4.5×10²⁰ cm⁻³)", "Cd on In in InSb"], "host": {"name": "InSb", "space_group": "F-43m", "conventional_vectors_ang": {"a": [6.521, 0.0, 0.0], "b": [0.0, 6.521, 0.0], "c": [0.0, 0.0, 6.521]}, "about": "Its lattice was relaxed beforehand in our DFT code, with r²SCAN+rVV10.", "conduction_edge_at": "Γ", "valence_edge_at": "Γ"}, "cell": {"about": "One neutral dopant in a periodic cell with the undoped lattice, so the dopants form an ordered array, all of them substitutional, with no pairs, clusters or compensating defects. It doesn't show whether so much can be dissolved, or how much of it would be active in a real sample. In particular, one neutral dopant can't form a negative DX centre by taking another's electron.", "formula": "In31Sb32Cd", "nearest_dopants_apart_ang": 13.0, "vectors_ang": [[13.041, 0.0, 0.0], [0.0, 13.041, 0.0], [0.0, 0.0, 13.041]]}, "structure": {"method": "r²SCAN in VASP 6.6.1 (our patched build), on a k-mesh of 3×3×3, through Γ, with our own optimiser. PBEsol first relaxed 6 starts with no symmetry in a cell of 64 atoms: the dopant on its site, with its neighbours moved out or in, with a bond broken in either of two ways, and shaken. r²SCAN then relaxed the lowest few there, each with the symmetry that it nearly had, and the best once more with no symmetry and a bond stretched. A form with less symmetry is taken only if it's lower by about 0.03 eV. In r²SCAN, a dopant whose valence differs from the replaced atom's began with a moment, and unless one is given lost it, or was lower without it. A hybrid's own relaxation, which wasn't run, might trap a carrier that this leaves free.", "site": "In site, beside 4 Sb", "point_group": "-43m", "keeps_the_site's_symmetry": true, "dopant's_move_ang": 0.0, "bonds_ang": ["Sb 2.790", "Sb 2.790", "Sb 2.790", "Sb 2.790"], "the_replaced_atom's_bonds_ang": ["Sb 2.824", "Sb 2.824", "Sb 2.824", "Sb 2.824"], "atoms_near_the_dopant_ang": ["Cd 0.000 0.000 0.000", "Sb -1.611 1.611 -1.611", "Sb -1.611 -1.611 1.611", "Sb 1.611 1.611 1.611", "Sb 1.611 -1.611 -1.611"]}, "lattice_strain": {"method": "r²SCAN in VASP 6.6.1 (our patched build): the doped cell's stress, less the undoped cell's and corrected for the plane waves' cutoff and the forces left on its atoms, over the host's stiffness. This is the strain that would free the cell, to first order, averaged over the dopant's orientations. It includes the free carriers' own effect. The bands below are at the undoped lattice, and the gap's further change is the undoped host's under this strain, in r²SCAN.", "known_error": "Against measured lattices, for 17 dopants in Si, Ge, diamond, GaAs, GaSb and two oxides, the median error in the strain over the dopants' density was 0.25 Å³, or 9%, with every sign right, which passed our check. In those oxides, Nb's in SrTiO₃ was 1% too large, and Sn's in In₂O₃ 37% too small. It has no layered host.", "mean_linear_strain_percent": -0.054, "linear_strain_over_the_dopants'_density_ang3": -1.2, "gap's_further_change_eV": 0.01}, "bands": {"method": "Each method is a self-consistent run in VASP 6.6.1 (our patched build) on the structure above, with a Gaussian smearing of 0.08 eV and no spin–orbit coupling. Our own script unfolds its orbitals by projecting them on the host's Bloch states. A doped cell's band edge is where most of the weight of the host's edge state has gone, so the dopant's own states may lie in the gap beyond it. Where the dopant splits degenerate states, an edge or valley is the mean of those that fold onto one k-point of the cell. Changes are from the same cell with no dopant, and an edge's own shift is against the mean potential at the cores of the host's atoms beyond the dopant's neighbours. A share on an atom is that of the weight within all the atoms' spheres. Carriers count as free where over half of their orbital (or 35%, if that gives a whole number of them) lies on the host's few states nearest the edge, or nearly all on its nearest dozen, and the edge itself holds some. Two filled orbitals that share one such state evenly count as one. The plane waves reach 330 eV, with the PAW files Cd_GW, In_d_GW and Sb_GW. The undoped host's Fermi surface for that many carriers comes from fine k-meshes of its primitive cell, in the same method, at 0 K, and gives the rigid bands' values. The unfolded band's shift and slope at 4 pairs of k-points then give the values with the dopant, and those with the same carriers in a uniform background in its place. Those points lie away from the array's Bragg planes, on HSE06's surface for the nearest of 0.5, 1, 2 or 3 carriers in the cell. An ordered array also slows an orbital just by mixing in the host's states that it folds nearby, as a random alloy wouldn't. So the slope is divided by that which the same mixture of up to 14 of the nearest would have in the rigid bands. The Fermi level and the edges keep the array's repulsion between those states, except among nearly level ones, whose mean is taken. The optical mass is ne²/ε₀ωp², with ωp unscreened, so a measured plasma edge lies lower by about √ε∞. It has no enhancement by phonons. None of these functionals has the carriers' dynamical screening, which narrows a real doped crystal's gap, and only the hybrid has part of their exchange. The absorption edge is the lowest vertical transition that the carriers don't block, whether or not it's allowed, with no excitons or band tails. The band that holds no carriers is taken to shift as its edge does. The array folds host states near the valence edge onto each other, and the dopant's self-consistent potential mixes them. The scattering potential is the root-mean-square matrix element between those that first become nearly level, about 0.25 eV from the edge and 0.48 Å⁻¹ apart, times the cell's volume. Where a second band is nearly level at the same wavevector, the mean includes the element with it too, which may be zero by symmetry. In the Born approximation the rate of scattering between them goes as its square. It isn't a mobility, and says nothing of scattering between other states. It's left out where the dopant mixes them strongly with further levels.", "known_error": "The masses missed our check against measured plasma energies: for 10 pairs of host and dopant, HSE06's median error was 32%, and the meta-GGAs' 19 to 34%. In HSE06, Mo in In₂O₃ got no mass, and counts as a miss. P in Ge was within 1%, Sn in In₂O₃ about 10% too light, C in GaAs 45% too heavy, and Nb in SrTiO₃ 65% too light. Two labs' masses for Al in ZnO themselves differ by a factor of 1.8. The rise of the absorption edge, or of the Fermi level over the valence edge, missed our check: for 10 donors in oxides and GaN, HSE06's was always above the measured one, by a median of 0.24 eV, or 82%, and the meta-GGAs' by 0.23 to 0.29 eV. It had the right order in 39 of the 41 pairs of one lab's samples that differ by over 0.05 eV. The gap's narrowing by carriers missed our check: for Si in β-Ga₂O₃ and Zn in GaAs, HSE06 gave only about 12% of that inferred from measurements, and the meta-GGAs about 5%. In our tests on F in ZnO and Al in Si, a cutoff of 620 eV with finer grids moved the meta-GGAs' change of gap, Fermi level and mass by at most 1%. For Al in 54 atoms of Si, a finer k-mesh moved HSE06's by 3%, 1% and under 1%. The array's shape matters. For 147 dopants in two shapes of cell, scaled to one concentration, r²SCAN's change of gap differed by a median of 0.012 eV (28% of it), and for one in ten by over 0.04 eV, or more than its own size. Between two shapes of cell, for 120 donors and acceptors in r²SCAN, the dopant's effect on the Fermi level differed by a median of 0.006 eV (2% of its depth), and for one in ten by over 0.04 eV (9%). Its effect on the mass differed by under 4% of the mass for nine in ten. ", "HSE06, a screened hybrid": {"k_mesh": "2×2×2, shifted off Γ", "spin": "It was run without spin.", "outcome": "Each dopant gives 1 free hole to the host's valence band, or 4.5×10²⁰ cm⁻³.", "undoped_gap_eV": 0.317, "gap_change_eV": -0.008, "conduction_edge": {"shift_eV": 0.065, "weight_kept_percent": 98, "on_the_dopant_percent": 0.9}, "valence_edge": {"shift_eV": 0.073, "weight_kept_percent": 99, "on_the_dopant_percent": 1.1}, "free_holes": {"with_the_dopant": {"fermi_level_below_the_valence_edge_eV": 0.201, "fermi_level_below_the_conduction_edge_eV": 0.51, "absorption_edge's_rise_eV": 0.374, "optical_mass_in_electron_masses": 0.362, "unscreened_plasma_energy_eV": 1.31}, "undoped_in_a_uniform_background": {"gap_change_eV": -0.012, "fermi_level_below_the_valence_edge_eV": 0.205, "absorption_edge's_rise_eV": 0.375, "optical_mass_in_electron_masses": 0.362, "unscreened_plasma_energy_eV": 1.31}, "undoped_with_rigid_bands": {"fermi_level_below_the_valence_edge_eV": 0.203, "absorption_edge's_rise_eV": 0.385, "optical_mass_in_electron_masses": 0.362, "unscreened_plasma_energy_eV": 1.31, "states_at_the_fermi_level_per_eV_cm3": 3.5e+21}}, "band_at_the_fermi_surface": {"slope_over_the_undoped_band's": 1.0, "at_each_pair_of_k_points": [1.01, 1.0, 1.0, 1.0], "with_only_the_seven_nearest_put_down_to_the_array": 0.99, "with_the_array's_own_slowing": 0.98, "weight_kept_percent": 97, "on_the_dopant_percent": 1.3, "mostly_in_its_shell": "p", "on_the_replaced_atom_when_undoped_percent": 0.6}, "scattering_potential_for_holes_eV_ang3": 50.0}, "r²SCAN, a meta-GGA": {"k_mesh": "6×6×6, shifted off Γ", "spin": "It was run without spin.", "outcome": "Each dopant gives 1 free hole to the host's valence band, or 4.5×10²⁰ cm⁻³.", "gap_change_eV": 0.005, "conduction_edge": {"shift_eV": 0.064, "weight_kept_percent": 98, "on_the_dopant_percent": 0.9}, "valence_edge": {"shift_eV": 0.058, "weight_kept_percent": 99, "on_the_dopant_percent": 1.2}, "free_holes": {"with_the_dopant": {"fermi_level_below_the_valence_edge_eV": 0.195, "fermi_level_below_the_conduction_edge_eV": 0.306, "absorption_edge's_rise_eV": 0.386, "optical_mass_in_electron_masses": 0.369, "unscreened_plasma_energy_eV": 1.3}, "undoped_in_a_uniform_background": {"gap_change_eV": 0.004, "fermi_level_below_the_valence_edge_eV": 0.199, "absorption_edge's_rise_eV": 0.388, "optical_mass_in_electron_masses": 0.369, "unscreened_plasma_energy_eV": 1.3}, "undoped_with_rigid_bands": {"fermi_level_below_the_valence_edge_eV": 0.2, "absorption_edge's_rise_eV": 0.385, "optical_mass_in_electron_masses": 0.367, "unscreened_plasma_energy_eV": 1.3, "states_at_the_fermi_level_per_eV_cm3": 3.6e+21}, "rigid_bands'_change_with_spin_orbit_coupling": {"fermi_level's_depth_eV": 0.161, "optical_mass_percent": 26}}, "band_at_the_fermi_surface": {"slope_over_the_undoped_band's": 0.99, "at_each_pair_of_k_points": [1.0, 1.0, 0.99, 0.99], "with_only_the_seven_nearest_put_down_to_the_array": 0.99, "with_the_array's_own_slowing": 0.97, "weight_kept_percent": 96, "on_the_dopant_percent": 1.5, "mostly_in_its_shell": "p", "on_the_replaced_atom_when_undoped_percent": 0.7}, "scattering_potential_for_holes_eV_ang3": 50.0}, "TASK, a meta-GGA made for band gaps": {"k_mesh": "6×6×6, shifted off Γ", "spin": "It was run without spin.", "outcome": "Each dopant gives 1 free hole to the host's valence band, or 4.5×10²⁰ cm⁻³.", "gap_change_eV": 0.007, "conduction_edge": {"shift_eV": 0.071, "weight_kept_percent": 98, "on_the_dopant_percent": 1.1}, "valence_edge": {"shift_eV": 0.064, "weight_kept_percent": 99, "on_the_dopant_percent": 1.2}, "free_holes": {"with_the_dopant": {"fermi_level_below_the_valence_edge_eV": 0.205, "absorption_edge's_rise_eV": 0.395, "optical_mass_in_electron_masses": 0.358, "unscreened_plasma_energy_eV": 1.32}, "undoped_in_a_uniform_background": {"gap_change_eV": 0.003, "fermi_level_below_the_valence_edge_eV": 0.21, "absorption_edge's_rise_eV": 0.396, "optical_mass_in_electron_masses": 0.357, "unscreened_plasma_energy_eV": 1.32}, "undoped_with_rigid_bands": {"fermi_level_below_the_valence_edge_eV": 0.21, "absorption_edge's_rise_eV": 0.393, "optical_mass_in_electron_masses": 0.355, "unscreened_plasma_energy_eV": 1.32, "states_at_the_fermi_level_per_eV_cm3": 3.4e+21}}, "band_at_the_fermi_surface": {"slope_over_the_undoped_band's": 0.99, "at_each_pair_of_k_points": [1.0, 0.99, 0.99, 0.99], "with_only_the_seven_nearest_put_down_to_the_array": 0.98, "with_the_array's_own_slowing": 0.97, "weight_kept_percent": 96, "on_the_dopant_percent": 1.5, "mostly_in_its_shell": "p", "on_the_replaced_atom_when_undoped_percent": 0.6}, "scattering_potential_for_holes_eV_ang3": 55.0}, "LAK, a meta-GGA made for gaps and bonding": {"k_mesh": "6×6×6, shifted off Γ", "spin": "It was run without spin.", "outcome": "Each dopant gives 1 free hole to the host's valence band, or 4.5×10²⁰ cm⁻³.", "gap_change_eV": -0.005, "conduction_edge": {"shift_eV": 0.059, "weight_kept_percent": 98, "on_the_dopant_percent": 0.9}, "valence_edge": {"shift_eV": 0.064, "weight_kept_percent": 98, "on_the_dopant_percent": 1.3}, "free_holes": {"with_the_dopant": {"fermi_level_below_the_valence_edge_eV": 0.193, "absorption_edge's_rise_eV": 0.363, "optical_mass_in_electron_masses": 0.374, "unscreened_plasma_energy_eV": 1.29}, "undoped_in_a_uniform_background": {"gap_change_eV": -0.002, "fermi_level_below_the_valence_edge_eV": 0.198, "absorption_edge's_rise_eV": 0.371, "optical_mass_in_electron_masses": 0.373, "unscreened_plasma_energy_eV": 1.29}, "undoped_with_rigid_bands": {"fermi_level_below_the_valence_edge_eV": 0.198, "absorption_edge's_rise_eV": 0.373, "optical_mass_in_electron_masses": 0.372, "unscreened_plasma_energy_eV": 1.29, "states_at_the_fermi_level_per_eV_cm3": 3.6e+21}}, "band_at_the_fermi_surface": {"slope_over_the_undoped_band's": 0.99, "at_each_pair_of_k_points": [1.0, 1.0, 0.99, 0.99], "with_only_the_seven_nearest_put_down_to_the_array": 0.99, "with_the_array's_own_slowing": 0.97, "weight_kept_percent": 96, "on_the_dopant_percent": 1.6, "mostly_in_its_shell": "p", "on_the_replaced_atom_when_undoped_percent": 0.7}, "scattering_potential_for_holes_eV_ang3": 54.0}}, "run_times": ["PBEsol relaxation of a doped cell in VASP, 6 runs (64 atoms): 268 to 726 s each on 8 vCPUs (AMD EPYC, Intel Xeon).", "r²SCAN relaxation of a doped cell in VASP, 2 runs (64 atoms): 449 to 4,370 s each on 32 vCPUs (AMD EPYC).", "r²SCAN bands of the doped cell in VASP (64 atoms): 1,361 s on 32 vCPUs (AMD EPYC).", "r²SCAN stress of the doped cell in VASP (64 atoms): 1,801 s on 32 vCPUs (AMD EPYC).", "r²SCAN stress of the undoped cell in VASP (64 atoms): 1,483 s on 32 vCPUs (AMD EPYC).", "r²SCAN bands of the undoped cell in VASP (64 atoms): 2,203 s on 32 vCPUs (AMD EPYC).", "r²SCAN bands of the undoped cell with carriers in a uniform background in VASP (64 atoms): 1,613 s on 32 vCPUs (AMD EPYC).", "TASK bands of the doped cell in VASP (64 atoms): 1,822 s on 32 vCPUs (Intel Xeon).", "TASK bands of the undoped cell in VASP (64 atoms): 927 s on 32 vCPUs (AMD EPYC).", "TASK bands of the undoped cell with carriers in a uniform background in VASP (64 atoms): 1,600 s on 32 vCPUs (AMD EPYC).", "LAK bands of the doped cell in VASP (64 atoms): 1,655 s on 32 vCPUs (AMD EPYC).", "LAK bands of the undoped cell in VASP (64 atoms): 1,422 s on 32 vCPUs (AMD EPYC).", "LAK bands of the undoped cell with carriers in a uniform background in VASP (64 atoms): 1,605 s on 32 vCPUs (Intel Xeon).", "HSE06 bands of the doped cell in VASP (64 atoms): 8,248 s on 32 vCPUs (AMD EPYC).", "HSE06 bands of the undoped cell in VASP (64 atoms): 7,993 s on 32 vCPUs (AMD EPYC).", "HSE06 bands of the undoped cell with carriers in a uniform background in VASP (64 atoms): 7,821 s on 32 vCPUs (AMD EPYC)."]}